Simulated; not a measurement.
{"material": "amorphous Al₀.₉Hf₀.₁O₁.₅₅ on monolayer MoTe₂", "family": "amorphous insulators on monolayer channels", "design": {"channel": "MoTe2", "host": "Al", "guest": "Hf", "share": 0.1, "nitrogen": 0}, "what": "band alignment of amorphous Al₀.₉Hf₀.₁O₁.₅₅ and monolayer MoTe₂, as the mean of 13 stacks", "method": "A stack is periodic, with one perfect trigonal prismatic sheet of 12 formula units between the two faces of a film of the insulator. The film was melted and quenched alone by the learned potential PET-MAD, with every mass set to 25 u, and four hydrogens on each face, which extra anions balance (two H₂O in an oxide). Restraints kept it within 21 Å, the anions apart, and each hydrogen on an anion near its face. That potential, with D3's dispersion, laid the sheet on the film and set the stack's height. Then r²SCAN+rVV10 relaxed its atoms for up to about eight steps at Γ, and r²SCAN at one other k-point lined up the sheet and the film's middle by the potentials at their atoms. The insulator's edges are medians over 6 cells of the glass alone, which PET-MAD quenched and r²SCAN relaxed. They are from PBE0 with 1/ε∞ of exact exchange, in one snapshot of PET-MAD's zero-point and 300 K vibrations. The sheet is cut from the 2H crystal, as r²SCAN+rVV10 relaxes that. Its edges are the free sheet's in HSE06, each moved as spin–orbit coupling moves r²SCAN's. The code is our DFT code, but for the crystal, the spin–orbit shifts and the glass's ε∞, which are VASP's. VASP is version 6.6.1, in our patched build r9 for the channel, and our patched build r10 for the permittivity. Stacks and cells of the glass are tested by their structures, with limits of our own, and those that fail are left out of the means. A stack fails if its film flew apart in the melt, if its film is polarised, if it holds a molecule of N₂, or if it partly crystallised. A cell of the glass fails for either of the last two reasons, and also counts as partly crystallised if neighbouring cations' bond-order vectors q₆ overlap by over 0.5 on average. One with a bond between two anions is also run in r²SCAN on 2×2×2 k-points, and fails unless it has a gap of at least 0.5 eV there. Any that fail several tests are counted under only one. The method's own check against measurements was made without these tests. A film counts as polarised if its ions' formal charges, such as −2 for O, add up to a dipole of over 15 e Å, or if its potential varies by over 1 eV with depth. That potential is r²SCAN's at the atoms, less the bulk glass's, averaged over each of six layers 3 Å deep, and without the part that the two surfaces share in the median of this design's films. PET-MAD gives forces in two ways, as the gradient of its energy and by a quicker direct prediction, which needn't agree with it. The glass alone was quenched with the gradient. The stacks, and the glasses in the method's own check against measurements, were quenched with the direct forces. The optical permittivity is from r²SCAN in VASP.", "check_against_measurements": {"summary": "This method failed its check, against 20 barriers for holes by photoemission on MoS₂ and WS₂ of one or more layers. A change of insulator was 1.31 eV off (root mean square), where 0.5 was allowed and predicting no change gives 1.28. The values were 1.0 eV off, and the worst, one each of TiO₂ and ZnO, 2.5 eV. Three changes of channel on silica were 0.95 eV off, against 0.57. Six conduction edges by internal photoemission were from 0.4 eV too low to 1.4 eV too high. These figures are from before hydrogen was tethered to the anions in the melt. The channel's gap, which the barrier for electrons subtracts, is unchecked, as are the density, the permittivity and the bonds.", "properties": {}}, "caveats": ["A stack has a gap if r²SCAN gives it over 0.3 eV at its one k-point. The others are averaged in, and the mean is unsound if they are the majority.", "By our own rule, a cell is partly crystallised if its cations' strongest Bragg peak is over half a perfect crystal's. Glassy ones have 0.15 to 0.4 of it, and some lie between.", "The hybrid's gaps of these glasses can miss those of real films by about 2 eV either way. Silica's is 9.9 eV against a measured 8.9 (Afanas'ev and Stesmans, 2000).", "The quick quench leaves defects in some films, such as molecules of water, or silicon with under four anions."], "caution": "Some of these results are doubtful; see the notes after them.", "percent_of_stacks_with_a_gap": 100.0, "channel_gap_ev": 1.373, "values": {"electron_barrier_ev": 1.54, "hole_barrier_ev": 4.084, "insulator_gap_ev": 6.997, "density_g_cm3": 3.883, "optical_permittivity": 2.891}, "standard_errors_of_sampling": {"electron_barrier_ev": 0.085, "hole_barrier_ev": 0.103, "insulator_gap_ev": 0.044, "density_g_cm3": 0.053, "optical_permittivity": 0.033}, "standard_deviation_between_stacks_ev": 0.277, "with_the_glass_edges_from": {"r2scan": {"electron_barrier_ev": 0.807, "hole_barrier_ev": 2.381}, "hse06": {"electron_barrier_ev": 1.028, "hole_barrier_ev": 3.224}, "dielectric_dependent_pbe0_at_rest": {"electron_barrier_ev": 1.664, "hole_barrier_ev": 4.269}}, "tests_of_the_structures": {"stacks": {"calculated": 16, "passed": 13, "polarised": 3}, "cells_of_the_glass": {"calculated": 6, "passed": 6}}, "estimate_for_four_sheets": {"how": "No such stack was calculated. Four free sheets' edges are placed by the potentials at their outermost sheet's atoms, in the monolayer's line-up. They are from a 6×6 k-mesh, which can widen the gap by about 0.1 eV.", "electron_barrier_ev": 1.56, "hole_barrier_ev": 4.077, "channel_gap_ev": 1.36}, "definitions": "The barrier for holes is the channel's valence edge less the insulator's, and that for electrons is the insulator's conduction edge less the channel's. By our own rule, the glass's valence edge passes over one filled level for every 20 anions, which in oxides usually puts it 0.2 to 0.7 eV under the highest, and with nitrogen can put it further. Its conduction edge passes over up to as many empty levels that are spread over fewer than ten atoms.", "notes_on_the_results": {"caveats": ["The barriers rest on the dipoles of the film's faces, which the potential and the assumed amount of hydrogen set, and the standard errors leave that out. The potential feels no long-range field, and nothing keeps a film unpolarised. So a stack's barriers are for the film's middle, between faces whose own can differ by up to 1 eV in the stacks that count. An insulator that is grown on a sheet may meet it quite differently, and its screening of the sheet's gap isn't included."]}, "run_times": ["r²SCAN and HSE06 on the channel in our DFT code, 2 runs (3 to 12 atoms): 17 to 235 s each on 16 vCPUs (AMD EPYC, Intel Xeon).", "melt and quench of the film with PET-MAD, 16 runs (175 atoms): 2,437 to 3,177 s each on 4 vCPUs (AMD EPYC).", "relaxation of the sheet on the film with PET-MAD and D3, 16 runs (211 atoms): 517 to 1,259 s each on 4 vCPUs (AMD EPYC).", "r²SCAN+rVV10 relaxation of the stack in our DFT code, 16 runs (211 atoms): 103 to 193 s each on 16 vCPUs (AMD EPYC, Intel Xeon).", "melt, quench and vibrations of the glass with PET-MAD, on its energy's gradient, 6 runs (120 atoms): 5,559 to 5,728 s each on 4 vCPUs (AMD EPYC).", "r²SCAN relaxation of the glass in our DFT code, 6 runs (120 atoms): 136 to 316 s each on 16 vCPUs (AMD EPYC, Intel Xeon).", "levels of the glass in our DFT code, once with HSE06 and twice with dielectric-dependent PBE0, 6 runs (120 atoms): 265 to 451 s each on 16 vCPUs (AMD EPYC, Intel Xeon)."]}